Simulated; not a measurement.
{"formula": "Pr2H2SeS", "space_group": "P-3m1", "property": "band gap", "method": {"name": "HSE06, without phonons or spin–orbit coupling", "program": "our DFT code", "known_error": "In our tests on six semiconductors with 4f electrons in the core, HSE06's gap was narrower than the measured one, mostly an edge of absorption, by 0.35 eV on average and by up to 0.6."}, "notes": ["Real 4f levels can lie within the gap, and absorb light below it.", "The remaining notes are on the crystal's structure and ground state.", "Pr is calculated as trivalent, with its 4f electrons held in the core, so their moment and levels are left out. Its PAW file is pslibrary's, regenerated with an added f projector that was set by agreement with VASP."], "values": {"band_gap_eV": 2.78, "gap_type": "direct", "valence_top_at": "Γ", "conduction_bottom_at": "Γ", "least_direct_gap_eV": 2.78}, "structure": {"cell": {"a": 4.015, "c": 7.852}, "sites": [["Pr", "2d", "1/3", "2/3", 0.2584], ["H", "2d", "1/3", "2/3", 0.7431], ["Se", "1a", 0, 0, 0], ["S", "1b", 0, 0, 0.5]], "relaxed_in": "r²SCAN", "starting_structure": "a calculated one from the Alexandria database"}, "ground_state": {"method": "r²SCAN", "program": "our DFT code", "energy_above_hull_meV_per_atom": 1, "band_gap_eV": 2.46, "magnetic_order_without_4f_moments": "none"}, "run_times": {"this_property": ["Our DFT code, HSE06 single point with band energies (6 atoms, 108 k-points, bands at 1 k-point): 16 s on 16 vCPUs (Intel Xeon)."]}}